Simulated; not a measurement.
{"formula": "BaGa2Sb2O7", "space_group": "R32", "property": "refractive index and optical absorption", "method": {"name": "r²SCAN by independent particles, moved to HSE06's gap, without excitons, local fields, phonons or spin–orbit coupling", "program": "dft", "known_error": "In our tests on 54 crystals with direct gaps over 1.2 eV, it missed the refractive index measured below the gap by 3% on average, while Abbe numbers were about a quarter too high, and absorption near the edge was often only half the measured."}, "notes": ["If p, d or f levels of Sb form a band edge, spin–orbit coupling mixes them, which can shrink the spread between polarisations.", "Coordinates of k are in the reciprocal axes of the conventional cell.", "The remaining notes are on the crystal's structure and ground state.", "The gap in r²SCAN is typically 20 to 30% too narrow, by our tests."], "values": {"refractive_index_at_long_wavelengths": 1.84, "electronic_permittivity": 3.38, "refractive_index_at_589_nm": 1.88, "refractive_index_at_589_nm_by_polarisation": {"across c": 1.91, "along c": 1.82}, "birefringence_at_long_wavelengths": 0.078, "birefringence_at_589_nm": 0.093, "abbe_number": 26, "onset_of_direct_absorption_at_1_per_μm_eV": 4.65, "onset_above_band_gap_eV": 0.27, "onset_of_direct_absorption_at_10_per_μm_eV": 4.66, "direct_absorption_at_589_nm_per_μm": 0, "efficiency_of_an_ideal_solar_cell_0.5_μm_thick_by_direct_absorption_percent": 0.0}, "structure": {"cell": {"a": 5.519, "c": 24.686}, "sites": [["Ba", "3a", 0, 0, 0], ["Ga", "6c", 0, 0, 0.4275], ["Sb", "6c", 0, 0, 0.2226], ["O", "3b", 0, 0, 0.5], ["O", "18f", 0.0091, 0.6052, 0.9324]], "relaxed_in": "r²SCAN", "starting_structure": "a calculated one, made by putting other elements into a structure from the Materials Project or the Crystallography Open Database and relaxing it with the learned potential PET-OMat"}, "ground_state": {"method": "r²SCAN", "program": "dft", "energy_above_hull_meV_per_atom": 9, "magnetic_order": "none"}, "notes_on_the_results": {"notes": ["Every transition is moved up by 0.80 eV, which makes the least direct gap 4.65 eV, as in HSE06. The band gap in HSE06 is 4.38 eV, and without phonons nothing is absorbed between the two.", "The transition across r²SCAN's least direct gap, at a point near k = (0.34, 0.34, 0), is allowed: its Kane energy 2|p|²/m is 2.31 eV, as a mean over polarisations (3.4 across c and 0.05 along c). That is summed over the 2 transitions within about 0.03 eV of the lowest.", "Some polarisation reaches 1 per μm at 4.65 eV, and at 5.03 eV all of them do, a spread of 0.39 eV. By axis, it is first reached at 4.65 eV across c and 5.03 eV along c.", "Up to 12 eV, the mean ε₂, smoothed, has 6 peaks, of which the lowest in energy and the most prominent are 2.8 at 5.3 eV, 3.0 at 6.3 eV, 3.3 at 8.1 eV and 3.3 at 9.1 eV.", "The onsets share the error of HSE06's gap. In our tests on crystals other than halides to which it gave 4 to 6 eV, HSE06 missed 14 measured band gaps by 0.4 eV on average, nearly always too narrow, and 28 edges of absorption by as much, either way."]}, "run_times": {"this_property": ["HSE06 single point with band energies (12 atoms, 36 k-points, bands at 2 k-points): 23 s on 16 vCPUs (AMD EPYC).", "r²SCAN single point with independent-particle optics, 2 runs (12 atoms, 108 k-points): 18 s (1 k-point for the optics, 29 empty bands) and 9.0 min (49 empty bands) on 4 vCPUs (AMD EPYC).", "Together these used 43 vCPU-minutes."]}}